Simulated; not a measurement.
{"series": "Core levels after a step on α-cristobalite SiO₂(101) with 4.9 single silanols per nm²: first SbL₃ binds at O–H and loses L as HL; and in this step Se(SiMe₃)₂ binds to the grafted group, whose L leaves with one SiMe₃", "what_changes": "the ligand L", "about": "These values are gathered from the members' own records, and the series may have further members that aren't given here. A pair of members is compared in the methods that have both. The methods disagree on it if two put it in opposite orders, each by more than any stated margin, and it's otherwise too close to tell if one is within that margin. Signs are counted likewise. A percentage is null where the mean size is within the margin. Agreement between methods doesn't show that they're right.", "quantities": [{"quantity": "Sb 3d5/2 binding energy from the clean face's vacuum level, in eV", "methods_and_checks": ["Plane-wave PAW DFT in VASP 6.6.1, as the difference of total energies with and without a core hole, corrected on a surface for the hole's periodic images. Each functional takes the same structure, which r²SCAN+rVV10 in our DFT code relaxed, mostly from a learned potential's proposal. Each element's binding energies are tied to one measured line, so the functionals' agreement on their size shows little, and it's their changes between members that test them. The runs have a frozen core, and on our test molecules r²SCAN's 2p shifts of Al, Si, P and S were on average 6 to 7% larger than all-electron PySCF's, by up to 0.6 eV, and some metals' were off by as large a share or more. A small shift whose initial- and final-state parts nearly cancel can be off by a larger one. A member with unlike atoms of an element gives the sort that its note names. Unless the quantity names an element, that atom can be of another element from one member to the next, as the one that binds comes first. Outside metals each face has its own zero, its vacuum level, so a change of binding energy between faces includes that of their potentials, and spectra wouldn't show it as it stands. Members can differ in their site and coverage, and their own records have the known errors."], "members": [{"member": "Cl", "note": "3d5/2 of Sb in C3H9ClSbSeSi, bonded to Cl and Se, and to O of the surface; its own record has a doubt; its sort is unchecked against measurements. Its energy was slow to settle, probably as electrons drifted into a level that the hole pulls down, so every functional's value may include some or all of that transfer.", "r²SCAN": 535.97, "HSE06": 536.11, "PBEsol": 535.88}, {"member": "OEt", "note": "3d5/2 of Sb in C5H14OSbSeSi, bonded to O and Se, and to O of the surface; its own record has a doubt; its sort is unchecked against measurements. Its energy was slow to settle, probably as electrons drifted into a level that the hole pulls down, so every functional's value may include some or all of that transfer.", "HSE06": 535.99, "PBEsol": 535.77}]}, {"quantity": "Si 2p3/2 binding energy from the clean face's vacuum level, in eV", "methods_and_checks": ["Plane-wave PAW DFT in VASP 6.6.1, as the difference of total energies with and without a core hole, corrected on a surface for the hole's periodic images. Each functional takes the same structure, which r²SCAN+rVV10 in our DFT code relaxed, mostly from a learned potential's proposal. Each element's binding energies are tied to one measured line, so the functionals' agreement on their size shows little, and it's their changes between members that test them. The runs have a frozen core, and on our test molecules r²SCAN's 2p shifts of Al, Si, P and S were on average 6 to 7% larger than all-electron PySCF's, by up to 0.6 eV, and some metals' were off by as large a share or more. A small shift whose initial- and final-state parts nearly cancel can be off by a larger one. A member with unlike atoms of an element gives the sort that its note names. Unless the quantity names an element, that atom can be of another element from one member to the next, as the one that binds comes first. Outside metals each face has its own zero, its vacuum level, so a change of binding energy between faces includes that of their potentials, and spectra wouldn't show it as it stands. Members can differ in their site and coverage, and their own records have the known errors."], "members": [{"member": "Cl", "note": "2p3/2 of Si in C3H9ClSbSeSi, bonded to 3 C and Se; its own record has a doubt; its sort is unchecked against measurements. Its energy was slow to settle, probably as electrons drifted into a level that the hole pulls down, so every functional's value may include some or all of that transfer.", "HSE06": 105.95, "PBEsol": 105.94}, {"member": "OEt", "note": "2p3/2 of Si in C5H14OSbSeSi, bonded to 3 C and Se; its own record has a doubt; its sort is unchecked against measurements. Its energy was slow to settle, probably as electrons drifted into a level that the hole pulls down, so every functional's value may include some or all of that transfer.", "HSE06": 106.09}]}, {"quantity": "Se 3d5/2 binding energy from the clean face's vacuum level, in eV", "methods_and_checks": ["Plane-wave PAW DFT in VASP 6.6.1, as the difference of total energies with and without a core hole, corrected on a surface for the hole's periodic images. Each functional takes the same structure, which r²SCAN+rVV10 in our DFT code relaxed, mostly from a learned potential's proposal. Each element's binding energies are tied to one measured line, so the functionals' agreement on their size shows little, and it's their changes between members that test them. The runs have a frozen core, and on our test molecules r²SCAN's 2p shifts of Al, Si, P and S were on average 6 to 7% larger than all-electron PySCF's, by up to 0.6 eV, and some metals' were off by as large a share or more. A small shift whose initial- and final-state parts nearly cancel can be off by a larger one. A member with unlike atoms of an element gives the sort that its note names. Unless the quantity names an element, that atom can be of another element from one member to the next, as the one that binds comes first. Outside metals each face has its own zero, its vacuum level, so a change of binding energy between faces includes that of their potentials, and spectra wouldn't show it as it stands. Members can differ in their site and coverage, and their own records have the known errors."], "members": [{"member": "Cl", "note": "3d5/2 of Se in C3H9ClSbSeSi, bonded to Si and Sb; its own record has a doubt; its sort is unchecked against measurements. Its energy was slow to settle, probably as electrons drifted into a level that the hole pulls down, so every functional's value may include some or all of that transfer.", "HSE06": 59.94, "PBEsol": 59.72}, {"member": "OEt", "note": "3d5/2 of Se in C5H14OSbSeSi, bonded to Si and Sb; its own record has a doubt; its sort is unchecked against measurements. Its energy was slow to settle, probably as electrons drifted into a level that the hole pulls down, so every functional's value may include some or all of that transfer.", "PBEsol": 59.67}]}, {"quantity": "C 1s binding energy from the clean face's vacuum level, in eV", "methods_and_checks": ["Plane-wave PAW DFT in VASP 6.6.1, as the difference of total energies with and without a core hole, corrected on a surface for the hole's periodic images. Each functional takes the same structure, which r²SCAN+rVV10 in our DFT code relaxed, mostly from a learned potential's proposal. Each element's binding energies are tied to one measured line, so the functionals' agreement on their size shows little, and it's their changes between members that test them. The runs have a frozen core, and on our test molecules r²SCAN's 2p shifts of Al, Si, P and S were on average 6 to 7% larger than all-electron PySCF's, by up to 0.6 eV, and some metals' were off by as large a share or more. A small shift whose initial- and final-state parts nearly cancel can be off by a larger one. A member with unlike atoms of an element gives the sort that its note names. Unless the quantity names an element, that atom can be of another element from one member to the next, as the one that binds comes first. Outside metals each face has its own zero, its vacuum level, so a change of binding energy between faces includes that of their potentials, and spectra wouldn't show it as it stands. Members can differ in their site and coverage, and their own records have the known errors."], "members": [{"member": "Cl", "note": "1s of C in C3H9ClSbSeSi, bonded to 3 H and Si; its own record has a doubt; its sort is unchecked against measurements. Its energy was slow to settle, probably as electrons drifted into a level that the hole pulls down, so every functional's value may include some or all of that transfer.", "HSE06": 289.49, "PBEsol": 289.53}, {"member": "OEt", "note": "1s of C in C5H14OSbSeSi, bonded to 3 H and Si; its own record has a doubt; its sort is unchecked against measurements. Its energy was slow to settle, probably as electrons drifted into a level that the hole pulls down, so every functional's value may include some or all of that transfer.", "HSE06": 289.83, "PBEsol": 289.84}]}, {"quantity": "shift from the substrate's own line, of a surface atom that the species has changed, in eV", "methods_and_checks": ["Plane-wave PAW DFT in VASP 6.6.1, as the difference of total energies with and without a core hole, corrected on a surface for the hole's periodic images. Each functional takes the same structure, which r²SCAN+rVV10 in our DFT code relaxed, mostly from a learned potential's proposal. Each element's binding energies are tied to one measured line, so the functionals' agreement on their size shows little, and it's their changes between members that test them. The runs have a frozen core, and on our test molecules r²SCAN's 2p shifts of Al, Si, P and S were on average 6 to 7% larger than all-electron PySCF's, by up to 0.6 eV, and some metals' were off by as large a share or more. A small shift whose initial- and final-state parts nearly cancel can be off by a larger one. A member with unlike atoms of an element gives the sort that its note names. Unless the quantity names an element, that atom can be of another element from one member to the next, as the one that binds comes first. Outside metals each face has its own zero, its vacuum level, so a change of binding energy between faces includes that of their potentials, and spectra wouldn't show it as it stands. Members can differ in their site and coverage, and their own records have the known errors."], "members": [{"member": "Cl", "note": "1s of surface O bonded to Si, and to Sb of the species; its own record has a doubt; its sort is unchecked against measurements. Its energy was slow to settle, probably as electrons drifted into a level that the hole pulls down, so every functional's value may include some or all of that transfer.", "HSE06": -1.2, "PBEsol": -1.12}, {"member": "OEt", "note": "1s of surface O bonded to Si, and to Sb of the species; its own record has a doubt; its sort is unchecked against measurements. Its energy was slow to settle, probably as electrons drifted into a level that the hole pulls down, so every functional's value may include some or all of that transfer.", "HSE06": -1.2, "PBEsol": -1.1}]}]}